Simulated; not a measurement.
{"formula": "Ca4MgSe5", "space_group": "R-3m", "property": "refractive index and optical absorption", "method": {"name": "r²SCAN+rVV10 by independent particles, moved to HSE06's gap, without excitons, local fields, phonons or spin–orbit coupling", "program": "dft", "known_error": "In our tests on 54 crystals with direct gaps over 1.2 eV, it missed the refractive index measured below the gap by 3% on average, while Abbe numbers were about a quarter too high, and absorption near the edge was often only half the measured."}, "notes": ["The onsets share the error of HSE06's gap. In our tests on 150 semiconductors to which it gave 1 to 4 eV, HSE06 missed the measured gap by 0.3 eV on average, and was up to about 1 eV too narrow in ionic ones.", "Coordinates of k are in the reciprocal axes of the conventional cell.", "The remaining notes are on the crystal's structure and ground state.", "The gap in r²SCAN+rVV10 is typically 20 to 30% too narrow, by our tests."], "caution": "Some of these results are doubtful; see the notes after them.", "structure": {"cell": {"a": 4.114, "c": 50.422}, "sites": [["Ca", "6c", 0, 0, 0.2009], ["Ca", "6c", 0, 0, 0.3974], ["Mg", "3a", 0, 0, 0], ["Se", "3b", 0, 0, 0.5], ["Se", "6c", 0, 0, 0.0983], ["Se", "6c", 0, 0, 0.3038]], "relaxed_in": "r²SCAN+rVV10", "starting_structure": "a calculated one from the Alexandria database"}, "values": {"refractive_index_at_long_wavelengths": 2.28, "electronic_permittivity": 5.19, "refractive_index_at_589_nm": 2.39, "refractive_index_at_589_nm_by_polarisation": {"across c": 2.38, "along c": 2.39}, "birefringence_at_long_wavelengths": 0.002, "birefringence_at_589_nm": 0.002, "abbe_number": 16, "onset_of_direct_absorption_at_1_per_μm_eV": 3.97, "onset_above_band_gap_eV": 0.97, "onset_of_direct_absorption_at_10_per_μm_eV": 4.15, "direct_absorption_at_589_nm_per_μm": 0, "efficiency_of_an_ideal_solar_cell_0.5_μm_thick_by_direct_absorption_percent": 0.0}, "ground_state": {"method": "r²SCAN+rVV10", "program": "dft", "energy_above_hull_meV_per_atom": 14, "magnetic_order": "none"}, "notes_on_the_results": {"notes": ["Every transition is moved up by 0.53 eV, which makes the least direct gap 3.85 eV, as in HSE06. The band gap in HSE06 is 3.00 eV, and without phonons nothing is absorbed between the two.", "The transition across r²SCAN+rVV10's least direct gap, at the zone-boundary point k = (0, 0.5, 1), is forbidden or nearly so: its Kane energy 2|p|²/m is under 0.01 eV. The first transition at that point whose mean Kane energy is 1 eV or more lies 0.19 eV higher.", "Some polarisation reaches 1 per μm at 3.96 eV, and at 4.04 eV all of them do, a spread of 0.09 eV. By axis, it is first reached at 3.96 eV across c and 4.04 eV along c.", "Up to 11 eV, the mean ε₂, smoothed, has a peak of 9.4 at 6.4 eV.", "Sunlight (AM1.5G) offers 1.9 mA/cm² above the band gap of 3.00 eV, of which a film 500 nm thick on a mirror, with no reflection at its front, absorbs 0.0 by direct transitions. With only the radiative loss of a perfect absorber with that gap, a film's efficiency would be 0.0%. With so indirect a gap a real film also absorbs with a phonon's help, as silicon does, and could be far more efficient.", "Spin–orbit coupling, which is left out, narrows the least direct gap by 0.13 eV, and may move the onsets by as much."]}, "run_times": {"this_property": ["HSE06 single point with band energies (10 atoms, 49 k-points, bands at 3 k-points): 30 s on 16 vCPUs (AMD EPYC).", "r²SCAN+rVV10 single point with independent-particle optics, 2 runs (10 atoms, 100 k-points): 22 s (1 k-point for the optics, 41 empty bands) and 4.3 min (66 empty bands) on 4 vCPUs (AMD EPYC).", "Together these used 27 vCPU-minutes."]}}